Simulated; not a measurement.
{"material": "Pt₃Sn", "family": "compounds of solder joints and wire bonds", "design": {"compound": "Pt3Sn", "pad": "Pt", "solder": "Sn"}, "formula": "Pt3Sn", "started_from": "a measured structure of the plain compound (Ellner, Journal of the Less-Common Metals 78, 21, 1981; Crystallography Open Database 1523555)", "space_group_of_that_start": "Pm-3m", "method": "r²SCAN, at 0 K, with the cell and atoms relaxed and without spin–orbit coupling", "check_against_measurements": {"summary": "For plain compounds the change of volume passed its check against diffraction, where differences between two missed by 1.6 percentage points (root mean square, 106 crystals), or 2.1 for those of Fe and Co (19). Differences in the heat missed calorimetry's by 11 kJ for each mole of atoms on 44 crystals, and by 9 on 8 of Fe and Co. Young's modulus was compared with measurements on 15, one of them calculated in another structure, while Fe₃Al, tried later, gave no value. The energy above rivals is unchecked.", "properties": {"change of volume": {"bar": "met", "least_change_taken_as_resolved": "2.2 percentage points"}, "heat of reaction": {"bar": "missed, with an error in a change of 11 kJ for each mole of atoms, against a bar of 8 and 27 for predicting no change", "least_change_taken_as_resolved": "11.1 kJ/mol of atoms"}, "Young's modulus": {"bar": "missed, with an error in a ratio of a factor of 1.33, against a bar of 1.22 and 1.58 for predicting no change", "least_change_taken_as_resolved": "34%"}}}, "warnings": "The compound is in the lowest of the ordered structures that were tried, which isn't always the one that is known, and it may form only when hot or under pressure. Most measured compounds of Cu, Ni, Fe and Co give out more heat than is calculated, so a positive heat needn't mean that one doesn't form. The rivals are the elements and a list of binary compounds, calculated in the same way, with no solid solutions or ternary compounds. Phonons aren't tested.", "volume_change_on_forming_from_the_solid_elements_percent": -11.19, "heat_of_formation_kJ_per_mole_of_atoms": -40.96, "energy_above_its_rivals_kJ_per_mole_of_atoms": -8.66, "rivals_lowest_mixture_by_shares_of_the_atoms": {"Pt": 0.5, "PtSn": 0.5}, "largest_move_of_an_atom_on_relaxing_angstrom": 0.0, "largest_strain_of_the_cells_shape_percent": 0.0, "passes_the_test_of_stability": true, "test_of_stability": "On relaxing, no atom moves by over 0.6 Å and the cell's shape strains by at most 12%. The crystal also lies at most 5 kJ for each mole of atoms above its rivals, or, if the compound without additives already lies above its own rivals, at most 5 kJ more than that.", "volume_cubic_angstrom_per_atom": 16.304, "density_g_per_cm3": 17.924, "structure_before_relaxing": {"cell_angstrom": [[4.0, 0.0, 0.0], [0.0, 4.0, 0.0], [0.0, 0.0, 4.0]], "symbols": ["Pt", "Pt", "Pt", "Sn"], "fractional_positions": [[0.0, 0.5, 0.5], [0.5, 0.0, 0.5], [0.5, 0.5, 0.0], [0.0, 0.0, 0.0]]}, "structure_after_relaxing": {"cell_angstrom": [[4.0252, 0.0, 0.0], [0.0, 4.0252, 0.0], [0.0, 0.0, 4.0252]], "symbols": ["Pt", "Pt", "Pt", "Sn"], "fractional_positions": [[0.0, 0.5, 0.5], [0.5, 0.0, 0.5], [0.5, 0.5, 0.0], [0.0, 0.0, 0.0]]}, "hill_moduli_GPa": {"young": 179.1, "bulk": 221.6, "shear": 65.6}, "elastic_constants_in_the_relaxed_structures_axes_GPa": [[291.0, 186.9, 186.9, 0.0, 0.0, -0.0], [186.9, 291.0, 186.9, 0.0, 0.0, 0.0], [186.9, 186.9, 291.0, 0.0, 0.0, 0.0], [0.0, 0.0, 0.0, 76.6, 0.0, 0.0], [0.0, 0.0, 0.0, 0.0, 76.6, 0.0], [-0.0, 0.0, 0.0, 0.0, 0.0, 76.6]], "elasticity": "Voigt order xx, yy, zz, yz, xz, xy, with engineering shears, from stresses under strains of about 1% with the atoms relaxed. The moduli are Hill's means for random grains.", "run_times": ["r²SCAN relaxation of the cell, 2 runs (4 atoms): 10 s each on 4 vCPUs (AMD EPYC).", "r²SCAN relaxation in a strained cell, 3 runs (4 atoms): 25 to 42 s each on 4 vCPUs (AMD EPYC).", "r²SCAN bands in the DFT code (4 atoms): 6 s on 16 vCPUs (Intel Xeon)."]}